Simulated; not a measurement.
{"formula": "C8H8N2Br2", "space_group": "C2/m", "property": "effective masses", "method": {"name": "r²SCAN+rVV10 without spin–orbit coupling or phonons, as the bare bands' conductivity masses, averaged over each edge's carriers at 300 K", "program": "The DFT code and BoltzTraP2 26.3.1"}, "notes": ["A carrier's mass is the harmonic mean over directions.", "The distance to the next band is the least at one k-point, among the states within 0.1 eV of the edge.", "Coordinates of k are in the reciprocal axes of the conventional cell.", "The remaining notes are on the crystal's structure and ground state.", "In a crystal of molecules, the gap in r²SCAN+rVV10 was typically 35 to 45% narrower than by G₀W₀ in our tests."], "caution": "Some of these results are doubtful; see the notes after them.", "structure": {"cell": {"a": 11.804, "b": 6.684, "c": 6.339, "beta": 111.48}, "sites": [["C", "4i", 0.1083, 0, 0.21], ["C", "4i", 0.2133, 0, 0.1416], ["C", "8j", 0.0314, 0.189, 0.1291], ["H", "8j", 0.0358, 0.1929, 0.7898], ["H", "8j", 0.0883, 0.3219, 0.1817], ["N", "4i", 0.294, 0, 0.0798], ["Br", "4i", 0.1774, 0, 0.5477]], "relaxed_in": "r²SCAN+rVV10", "starting_structure": "a measured one from the Crystallography Open Database"}, "values": {"electron_mass_mₑ": 1.4, "electron_masses_by_direction_mₑ": {"at 3° from c": 0.53, "at 3° from the normal to the bc plane": 5.8, "along b": 10}, "electron_density_of_states_mass_mₑ": 4.0, "effective_density_of_conduction_states_at_300_K_per_cm3": 2e+20, "conduction_bottom_at": "near k = (0.4, 0.02, 0.07)", "distance_to_the_next_conduction_band_eV": 0.25, "hole_mass_mₑ": 8.8, "hole_masses_by_direction_mₑ": {"along b": 7.9, "at 11° from the normal to the bc plane": 8.1, "at 11° from c": 11}, "hole_density_of_states_mass_mₑ": 13, "effective_density_of_valence_states_at_300_K_per_cm3": 1.1e+21, "valence_top_at": "near k = (0.75, 0, −0.57)", "distance_to_the_next_valence_band_eV": 0.02}, "ground_state": {"method": "r²SCAN+rVV10", "program": "dft", "energy_above_hull_meV_per_atom": 378, "magnetic_order": "none"}, "notes_on_the_results": {"notes": ["The remaining notes are on the crystal's structure and ground state.", "Its volume ends 5% smaller than in the measured structure from which it began. The calculation leaves out thermal and zero-point expansion."], "on_the_method": {"known_error": "We have no test on crystals of molecules or on bands as narrow as its holes', whose masses depend strongly on the functional, and whose real carriers often hop as small polarons."}}, "run_times": {"this_property": ["r²SCAN+rVV10 single point with band energies, 5 runs (20 atoms, 48 k-points): from 6 s (bands at 67 k-points) to 13 s (bands at 320 k-points) on 16 vCPUs, summing to 49 s.", "r²SCAN+rVV10 single point with band energies (20 atoms, 48 k-points, bands at 2 k-points): 11 s on 4 vCPUs (AMD EPYC).", "BoltzTraP2, band interpolation and Boltzmann transport (20 atoms, 4 bands, 571 irreducible k-points): 6 s on 4 vCPUs (AMD EPYC).", "Together these used 14 vCPU-minutes."]}}